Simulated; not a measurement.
{"formula": "NbPt2Se3", "space_group": "P2_1/m", "property": "one free layer's structure and bands, and the energy to peel it off the crystal", "method": {"name": "r²SCAN+rVV10", "program": "dft", "known_error": "In our tests its exfoliation energies lay within the wide scatter of measurements for three crystals and 35% under the one measurement for a fourth, and of gapless layers only graphene has been compared, whose work function it put 0.3 eV too low."}, "notes": ["The layer's values leave out spin–orbit coupling.", "The shortest contact between the crystal's layers is Se–Se.", "The layer was relaxed with about 14 Å of vacuum between its images, keeping its symmetry, and wasn't tested for distortions or unstable vibrations. Its cell is converged to about 0.3% by its stress, with any steps made between relaxations in fixed cells.", "The space group and the ground state are the bulk crystal's, as are the sizes of the errors in the later notes, though their warnings about the method hold for the layer too."], "caution": "Some of these results are doubtful; see the notes after them.", "structure": {"free_layer": {"layer_group_in_its_standard_setting": "p2_1/m11", "cell": {"a": 3.591, "b": 10.343, "gamma": 90.0}, "columns": ["element", "x", "y", "height_Å"], "atoms": [["Pt", 0.75, 0.9639, -0.919], ["Pt", 0.25, 0.4287, -0.661], ["Pt", 0.75, 0.5713, 0.661], ["Pt", 0.25, 0.0361, 0.919], ["Nb", 0.75, 0.2163, -0.466], ["Nb", 0.25, 0.7837, 0.466], ["Se", 0.75, 0.3857, -2.276], ["Se", 0.25, 0.0845, -2.166], ["Se", 0.75, 0.7198, -1.38], ["Se", 0.25, 0.2802, 1.38], ["Se", 0.75, 0.9155, 2.166], ["Se", 0.25, 0.6143, 2.276]], "relaxed_in": "r²SCAN+rVV10"}, "bulk_crystal": {"cell": {"a": 7.271, "b": 3.604, "c": 10.689, "beta": 112.65}, "sites": [["Pt", "2e", 0.067, 0.25, 0.4341], ["Pt", "2e", 0.499, 0.25, 0.092], ["Nb", "2e", 0.2671, 0.25, 0.7033], ["Se", "2e", 0.6424, 0.25, 0.8167], ["Se", "2e", 0.6739, 0.25, 0.4792], ["Se", "2e", 0.8809, 0.25, 0.1766]], "relaxed_in": "r²SCAN+rVV10", "starting_structure": "a guess, made by putting other elements into a structure that a learned potential had relaxed, and scaling its cell"}}, "values": {"exfoliation_energy_meV_per_Å2": 23.8, "exfoliation_energy_meV_per_atom": 74, "exfoliation_energy_from_a_better_stacking_meV_per_Å2": 24.9, "layer_band_gap_eV": 0.0, "layer_states_at_fermi_level_per_eV_per_atom": 0.43, "layer_work_function_eV": 5.17, "layer_magnetic_order": "none", "layer_thickness_between_outermost_nuclei_Å": 4.55, "layer_strain_when_freed_percent": {"least": -0.3, "greatest": -0.1}, "layer_spacing_in_the_crystal_Å": 6.93, "shortest_contact_between_layers_Å": 3.27}, "ground_state": {"method": "r²SCAN+rVV10", "program": "dft", "energy_above_hull_meV_per_atom": 216, "magnetic_order": "none"}, "notes_on_the_results": {"notes": ["By an estimate from runs of rigid layers, the crystal would gain 1.0 meV/Å² by sliding its layers to another stacking.", "The remaining notes are on the crystal's structure and ground state.", "The crystal's relaxation moved far from the starting structure."]}, "run_times": {"this_property": ["r²SCAN+rVV10 single point, 13 runs (12 atoms): from 10 s (96 k-points, cell with vacuum) to 2.5 min (900 k-points) on 16 vCPUs, summing to 10 min.", "r²SCAN+rVV10 relaxation in a fixed cell, 4 runs (12 atoms, 90 k-points, cell with vacuum): from 20 s to 32 s (both of those: 6 steps) on 16 vCPUs (AMD EPYC), summing to 94 s.", "r²SCAN+rVV10 single point with band energies (12 atoms, 96 k-points, bands at 106 k-points, cell with vacuum): 28 s on 16 vCPUs (AMD EPYC).", "Together these used 3.3 vCPU-hours."]}}